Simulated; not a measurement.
{"material": "amorphous Ti₄₀La₃₇Bi₂₃ oxide", "family": "optical oxide films and glasses", "design": {"base": "Ti", "second": "Bi", "second_percent": 23, "third": "La", "third_percent": 37, "fourth": null, "fourth_percent": 0}, "nominal_atomic_percent": {"Bi": 8.52, "La": 13.7, "O": 62.96, "Ti": 14.81}, "method": "The learned potential PET-MAD-S 1.6 cooled 6 melts of about 99 atoms (starting temperature 3600 to 4400 K) at 80 to 96 K/ps, with its pressure corrected to DFT's, to 45% of their starting temperature, and then to 300 K in a few ps. r²SCAN+rVV10 then relaxed each glass's atoms and volume at 0 K. Springs kept the hot anions from pairing. So fast a quench leaves more disorder than a real glass has, and the composition may really crystallise or unmix. VASP then calculated the cells in r²SCAN+rVV10 at one k-point, without spin. A cell counts as relaxed if no force is over 0.15 eV/Å. A learned potential proposes how the ions follow a strain or a field, and directions in which it slides are pinned. That can leave one cell's modulus a fifth too high. The moduli are Voigt's averages, an upper bound. Neighbours are counted within 1.32 times the cation's usual distance to its three nearest anions, and their means are over the cations. The mean bond length averages each kind of bond's median. The formation energy is from the elements' crystals and molecules, whose runs had their own cutoff and k-meshes, with no correction. ε∞ and the Born charges are plain r²SCAN's. ε∞ and the Born charges are from our DFT code, by perturbation theory on a 3×3×3 mesh, and the ions' part of κ from its r²SCAN+rVV10 forces at one k-point. For the charges and the ions' part, our DFT code first relaxed each cell's atoms and volume again, in r²SCAN+rVV10. ε∞, the other values and any relaxed structure shown are of the cells as VASP had relaxed them. The spectrum is VASP's r²SCAN+U, with a U of 3 eV on La's 4f shell, in Dudarev's form. It is of independent electrons on a 2×2×2 mesh, with the empty bands raised by HSE06's shift from r²SCAN+U's levels. Tauc's line is fitted where α is 30,000 to 200,000 per cm, and no gap is given where it ends well below the cells' lowest transitions. The index is at 633 nm, from our DFT code's ε∞, with that spectrum's dispersion.", "check_against_measurements": {"summary": "Against measurements on dense films and bulk glasses of oxides and oxynitrides, this method's mean error, and its root-mean-square error in a change, were: density 1% low and 5% (45 cases); Young's modulus 18% low and 21% (29 cases); index 1% high and 3% (34 cases); dielectric constant κ 3% low and 37% (76 cases); Tauc gap 13% low and 23% (31 cases, and 1 with no value). Over amorphous materials of all sorts, they were 1% high and 2% for 50 bond lengths, and 1% high and 13% for 53 coordination numbers. No formation energy or thermal conductivity was compared. Those cases had ε∞, the Born charges and the forces from VASP, so the index and κ with our DFT code's haven't been compared with measurements. Those cases had no U on La, so the Tauc gap and the index with it haven't been compared with measurements.", "properties": {"density": {"bar": "met", "least_change_taken_as_resolved": "12%"}, "Young's modulus": {"bar": "missed, with an error in a change of 21% (23% among films), against a bar of 11% and 64% for predicting no change", "least_change_taken_as_resolved": "26%"}, "refractive index": {"bar": "missed, with an error in a change of 4.1% among films, against a bar of 3.5% and 19% for predicting no change", "least_change_taken_as_resolved": "7%"}, "dielectric constant κ": {"bar": "missed, with an error in a change of 37% (45% among films), against a bar of 15% and 90% for predicting no change", "least_change_taken_as_resolved": "57%"}, "Tauc gap": {"bar": "missed, with an error in a change of 23%, against a bar of 9% and 39% for predicting no change", "least_change_taken_as_resolved": "26%"}, "mean bond length": {"bar": "missed, with an error in a change of 2.7% among films, against a bar of 2% and 22% for predicting no change", "least_change_taken_as_resolved": "4%"}, "mean coordination number": {"bar": "missed, with an error in a change of 13% (15% among films), against a bar of 10% and 69% for predicting no change", "least_change_taken_as_resolved": "17%"}}}, "known_limit": "In the comparison with measurements, five of nine films with much La or Zr had a calculated κ of 1.6 to 1.8 times the measured one, though two of LaLuO₃ had a third too little. So a rise in κ that comes from adding either may not be real.", "density_g_per_cm3": {"mean": 6.117, "standard_error": 0.067, "cells": 6}, "youngs_modulus_gpa": {"mean": 75.129, "standard_error": 5.067, "cells": 6}, "refractive_index": {"mean": 2.241, "standard_error": 0.027, "cells": 4}, "static_dielectric_constant": {"mean": 26.121, "standard_error": 1.765, "cells": 4}, "tauc_gap_ev": {"mean": 3.972, "standard_error": 0.186, "cells": 4}, "mean_coordination": {"mean": 6.041, "standard_error": 0.07, "cells": 6}, "mean_bond_length_angstrom": {"mean": 2.263, "standard_error": 0.009, "cells": 6}, "formation_energy_ev_per_atom": {"mean": -3.089, "standard_error": 0.014, "cells": 6}, "reuss_lower_bound_on_youngs_modulus_gpa": 64.327, "neighbours": {"Bi": {"O": {"number": 5.529, "median_distance_angstrom": 2.32}}, "La": {"O": {"number": 7.506, "median_distance_angstrom": 2.505}}, "O": {"Bi": {"number": 0.754, "median_distance_angstrom": 2.32}, "La": {"number": 1.626, "median_distance_angstrom": 2.505}, "Ti": {"number": 1.174, "median_distance_angstrom": 1.892}}, "Ti": {"O": {"number": 4.989, "median_distance_angstrom": 1.892}}}, "spectrum": {"note": "Near and below the gap it includes the defect states that so fast a quench leaves.", "photon_energy_ev": [3.0, 3.5, 4.0, 4.5, 5.0, 5.5, 6.0, 6.5, 7.0], "epsilon_2": [0.0, 0.0, 0.03, 0.55, 1.792, 3.523, 4.9, 5.48, 5.776]}, "notes_on_the_results": {"remarks": ["HSE06's highest filled and lowest empty levels at Γ, which may be a defect's, lie 4.32, 3.83, 4.17, 3.92 eV apart in the cells. It puts the six levels on each side of the gap 1.00 eV further apart, on average, than r²SCAN+U does.", "Tauc's line is fitted to the cells' mean r²SCAN+U spectrum of independent electrons, raised by that much, where α is 30,000 to 200,000 cm⁻¹. α first reaches 10,000 cm⁻¹ at 4.15 eV and 100,000 cm⁻¹ at 4.80 eV.", "The cells' own indices are 2.214, 2.318, 2.204, 2.226, and those cells' mean density is 6.114 g/cm³."]}, "run_times": ["r²SCAN response to a field in our DFT code, 8 runs (97 to 100 atoms): 35 to 44 s each on one H100.", "r²SCAN+rVV10 relaxation in our DFT code, 4 runs (97 to 100 atoms): 114 to 137 s each on 8 vCPUs (AMD EPYC, Intel Xeon).", "r²SCAN+rVV10 force constants in our DFT code, along moves proposed by the learned potential PET-MAD-S 1.6, 4 runs (97 to 100 atoms): 185 to 230 s each on 8 vCPUs (AMD EPYC, Intel Xeon)."]}